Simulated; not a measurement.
{"formula": "Ag2CdO4", "space_group": "I4_1/a", "property": "point defect", "of": {"defect": "O vacancy"}, "method": {"name": "r²SCAN supercell at one k-point, searched from several starting structures in PBEsol, corrected for its size, and set against HSE06's band edges", "program": "VASP 6.6.1, with our DFT code for the band edges and the permittivity, and pydefect 0.10.1 for the correction", "known_error": "Seven anion vacancies' levels were 0.6 eV from measured ones on average; formation energies were 0.5 eV off for Schottky and Frenkel pairs, nearly all in halides, and a like calculation of neutral oxygen vacancies was 0.8 eV off."}, "notes": ["Charges from +2 to −2 were calculated, in a supercell of 70 atoms whose images lie 10.0 Å apart. There, at one mean-value k-point, away from Γ, VASP relaxed nine defect structures with PBEsol, and then, with r²SCAN, the best at each charge that the defect held. A relaxation stops, often at its first step in the second functional, once it is predicted to gain under 4 meV more in the first or 8 meV in the second, and that gain is counted. One that runs out of steps may have up to 50 meV left. The size correction (after Kumagai and Oba) uses a static permittivity of 11.9 to 16.8 by axis.", "The remaining notes are on the crystal's structure and ground state.", "The gap of an oxide of Zn, Cd, In or tetravalent Sn in r²SCAN is often half the real one."], "caution": "Some of these results are doubtful; see the notes after them.", "structure": {"origin_choice": 2, "cell": {"a": 5.874, "c": 10.033}, "sites": [["Ag", "8c", 0, 0, 0], ["Cd", "4b", 0, 0.25, 0.625], ["O", "16f", 0.1541, 0.0503, 0.8245]], "relaxed_in": "r²SCAN", "starting_structure": "a guess, made by putting other elements into another crystal's structure, and relaxing or resizing it with learned potentials"}, "values": {"host_band_gap_eV": 2.15, "stable_charges": [2, 1, 0, -1], "transition_levels": [{"charges": "+2/+1", "above_valence_band_eV": 0.64, "below_conduction_band_eV": 1.51}, {"charges": "+1/0", "above_valence_band_eV": 1.11, "below_conduction_band_eV": 1.04}, {"charges": "0/-1", "above_valence_band_eV": 2.0, "below_conduction_band_eV": 0.15}], "formation_energy_with_fermi_level_at_valence_band_top_eV": {"+2": -0.49, "+1": 0.15, "0": 1.26, "-1": 3.26, "-2": 6.05}, "formation_energy_with_fermi_level_in_mid_gap_eV": 1.23, "growth_for_these_energies": {"chemical_potentials_from_elements_at_0_K_eV": {"O": -0.14}, "in_equilibrium_with": ["solid AgO from the Materials Project", "solid CdO from the Materials Project"]}, "unpaired_electrons": {"+2": 0, "+1": 1, "0": 0, "-1": 1}, "capture_of_a_carrier": {"charge_before": 0, "captures": "hole", "zero_phonon_line_eV": 1.11, "relaxation_energy_eV": 0.14, "mean_phonon_energy_meV": null, "huang_rhys_factor": null, "classical_barrier_to_nonradiative_capture_eV": null, "emission_peak_if_radiative_eV": 0.97, "emission_width_at_300_K_eV": 0.2}}, "ground_state": {"method": "r²SCAN", "program": "our DFT code", "energy_above_hull_meV_per_atom": 0, "magnetic_order": "none"}, "notes_on_the_results": {"notes": ["Aligned by the mean electrostatic potential, HSE06's valence-band top lies 0.87 eV below r²SCAN's, and its conduction-band bottom 0.21 eV above r²SCAN's, whose gap is 1.08 eV with the supercell's settings. Unless it is said below, a deep level stays put while those edges move, so its depth changes by that edge's shift.", "At a charge of +2, its 2 nearest Ag (at first 2.00 Å away) move about 0.05 Å inwards, and its nearest Cd (at first 2.40 Å away) moves about 0.15 Å outwards. At a charge of +1, with one unpaired electron and 60% of the atoms' spin on two O and two Ag, its 2 nearest Ag (at first 2.00 Å away) move about 0.1 Å inwards, and its nearest Cd (at first 2.40 Å away) moves about 0.15 Å outwards. At a charge of 0, its 2 nearest Ag (at first 2.00 Å away) move about 0.15 Å inwards, and its nearest Cd (at first 2.40 Å away) moves about 0.1 Å outwards. At a charge of −1, with one unpaired electron and 66% of the atoms' spin on two Ag and three O, its 2 nearest Ag (at first 2.00 Å away) move about 0.2 Å inwards, and its nearest Cd (at first 2.40 Å away) moves about 0.1 Å outwards.", "By these energies the crystal can't form from O₂ at 1000 K and 1 bar (−1.10 eV for O), so the growth that needs the least of that gas is taken, whether or not it is the best.", "At a charge of 0 the defect can capture a hole from the valence-band top, which frees 1.11 eV. The atoms then move, by 1.6 amu^½ Å in mass-weighted distance, and give 0.14 eV to phonons, so the emission peaks at 0.97 eV. Of that relaxation, 0.06 eV is the correction for the cell's size, mostly for the ions' polarisation beyond it. The motion and its forces are only those within the cell. They relax too little within the cell for the phonons' energy to be told from noise, but by a classical estimate the band is 0.20 eV wide at half its height at 300 K. As it came, that energy is 33 meV, for a Huang–Rhys factor of 4.2, which is only for information. The two states' parabolas cross 1.7 eV up, which is the classical barrier to capture without light. Any error in HSE06's gap passes into these energies. With so little relaxation the barrier can't be told from noise either. In our tests in GaN, this method's emission peaks were 0.15 to 0.9 eV too low.", "With the Fermi level less than 0.25 eV above the valence-band top its energy is below zero, so it would form until it had pushed the Fermi level back.", "At a charge of −2, where it isn't stable, the last carriers may be the band's own, which only so small a cell holds near the defect. The level (+2/+1) lies inside r²SCAN's own valence band, and would leave the gap if it moved with that edge to HSE06's. The level (0/−1) lies inside r²SCAN's own conduction band, and would leave the gap if it moved with that edge to HSE06's."]}, "run_times": {"this_property": ["Our DFT code, r²SCAN single point (14 atoms, 4×4×4 k-mesh): 5 s on 4 vCPUs (AMD EPYC).", "Our DFT code, HSE06 single point with band energies (14 atoms, 5×5×5 k-mesh, bands at 2 k-points): 81 s on 16 vCPUs (AMD EPYC).", "Our DFT code, r²SCAN single point with band energies (14 atoms, 5×5×5 k-mesh, bands at 4 k-points): 9 s on 4 vCPUs (AMD EPYC).", "Our DFT code, r²SCAN DFPT Γ-point phonons, permittivity and Born charges with their ground state (14 atoms, 128 k-points, further k-points of its own for the field's response): 59 s on 16 vCPUs (AMD EPYC).", "pydefect, finite-size charge corrections, 13 runs: 2 s each on 4 vCPUs (AMD EPYC), summing to 26 s.", "Its runs, timed or not, include those on the perfect crystal, and any on an element, but not those behind its hull of competing phases."]}}